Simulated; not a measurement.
{"formula": "CsFePaN3", "space_group": "P2_1/m", "property": "electric field gradients and quadrupole couplings", "method": {"name": "r²SCAN", "program": "dft", "known_error": "In our tests on 74 crystals, none a known magnet or with a U, 83 quadrupole couplings lay typically 10% from the measured ones, but small ones can be far off, and in four salts with nearly degenerate d orbitals Fe's Mössbauer splittings were mostly 1.6 to 3 times too large."}, "notes": ["The gradients are for atoms at rest. Vzz is the tensor's principal value of largest size. A coupling is the size of eQVzz/h, for the isotope's tabulated quadrupole moment Q (Stone, IAEA, INDC(NDS)-0833, 2021). A site's number counts its element's sites in the structure's order.", "Spin–orbit coupling is left out, which can move the gradients at and beside Pa. In our tests it moved some heavy elements' by next to nothing, and Bi's in Bi₂Se₃ by over half.", "The gradients are those of the magnetic state, whose order, uneven filling of the orbitals or slight distortion can give a site a gradient or an asymmetry that the structure's symmetry forbids. Where it makes a site's atoms differ, the largest is given. An NQR line leaves out the hyperfine field of that order, which would split it.", "The remaining notes are on the crystal's structure and ground state.", "Few compounds of Pa have been made, so a missing competing phase is likelier than usual.", "r²SCAN can choose the wrong magnetic order, or give one to a crystal that really has none."], "caution": "The crystal's structure or ground state is in some doubt; see the notes after the results.", "structure": {"cell": {"a": 8.412, "b": 3.619, "c": 8.595, "beta": 109.73}, "sites": [["Cs", "2e", 0.2077, 0.25, 0.228], ["Fe", "2e", 0.0622, 0.25, 0.6117], ["Pa", "2e", 0.6625, 0.25, 0.149], ["N", "2e", 0.1694, 0.25, 0.8413], ["N", "2e", 0.515, 0.25, 0.8769], ["N", "2e", 0.8756, 0.25, 0.4156]], "relaxed_in": "r²SCAN", "starting_structure": "a calculated one from the Alexandria database"}, "values": {"sites": {"Cs": {"Vzz_1e21_V_per_m2": -14.9, "asymmetry": 0.31, "isotope": "133Cs", "quadrupole_coupling_size_MHz": 1.23, "highest_NQR_line_MHz": 0.262}, "Fe": {"Vzz_1e21_V_per_m2": 5.28, "asymmetry": 0.24}, "Pa": {"Vzz_1e21_V_per_m2": null}, "N1": {"Vzz_1e21_V_per_m2": 2.85, "asymmetry": 0.73, "Vzz_axis": "at 17° to its shortest bond (to Fe)", "isotope": "14N", "quadrupole_coupling_size_MHz": 1.41, "highest_NQR_line_MHz": 1.32}, "N2": {"Vzz_1e21_V_per_m2": 1.96, "asymmetry": 0.14, "Vzz_axis": "at 62° to its shortest bond (to Pa)", "isotope": "14N", "quadrupole_coupling_size_MHz": 0.967, "highest_NQR_line_MHz": 0.758}, "N3": {"Vzz_1e21_V_per_m2": -2.31, "asymmetry": 0.37, "Vzz_axis": "towards a neighbouring Fe", "isotope": "14N", "quadrupole_coupling_size_MHz": 1.14, "highest_NQR_line_MHz": 0.963}}}, "ground_state": {"method": "r²SCAN", "program": "dft", "energy_above_hull_meV_per_atom": 36, "magnetic_order": "antiferromagnetic"}, "notes_on_the_results": {"notes": ["In 10²¹ V/m², Vzz comes out as +96.2 (asymmetry 0.19) at Pa. That isn't given as a value, since the f shell may be partly filled, and this calculation can't be relied on for which of its orbitals are filled.", "By Löwdin's projections, N1's p orbital along the axis of Vzz holds 1.29 electrons, and the two across it 1.37 each on average; N2's p orbital along the axis of Vzz holds 1.29 electrons, and the two across it 1.34 each on average; N3's p orbital along the axis of Vzz holds 1.42 electrons, and the two across it 1.39 each on average. These counts move charge from anions to cations, so they compare only between sites with like neighbours, and to about 0.03 electron. In our tests an imbalance of under 0.2 electron followed the gradient poorly.", "The remaining notes are on the crystal's structure and ground state.", "Without a U, the gap in r²SCAN of a compound with moments on an open d shell can be several times too narrow."]}, "run_times": {"this_property": ["r²SCAN single point with electric field gradients (12 atoms, 150 k-points, spin-polarised): 67 s on 16 vCPUs (Intel Xeon).", "r²SCAN single point (12 atoms, 150 k-points, spin-polarised): 55 s on 16 vCPUs (Intel Xeon).", "Together these used 33 vCPU-minutes."]}}